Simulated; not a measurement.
{"formula": "C12H12CrO6", "space_group": "R3", "property": "orbital make-up of the electronic states", "method": {"name": "r²SCAN+rVV10, with Löwdin's projections of the states", "program": "our DFT code", "known_error": "In our tests on 61 crystals, our DFT code and VASP agreed within 0.05 eV on a centre and 1 point on a share nine times in ten, but another choice of orbitals often changes a share by 10 to 60% of itself, and typically moves a centre by 0.1 eV, or by 0.3 for an early metal's d and 0.7 for a metal's p."}, "notes": ["Our DFT code projects the states on free atoms' orbitals, made orthogonal by Löwdin's method, and our own script averages over energy, so counts and shares are approximate.", "A shell's centre is the mean energy of the middle 80% of its filled states, over all its element's atoms, and its marks are the means around their 10% and 90% points. Its count includes its share of the bonds, so a formally empty shell has one too.", "What a shell has below the lowest energy that is counted, as in the 2s bands of N, O and F, is left out, so its count can be short.", "Energies are from the valence-band top, and states are counted down to −12 eV. A shell may have gaps between its marks, so its centre is a mean and needn't be a level. Weight in a distant band can pull a mark far out, and the centre too.", "The shares of the highest filled and the lowest empty state are means over any states that are degenerate with them. Those within 0.3 eV can differ, since a flatter band nearby can outweigh that state.", "The rest of the states lies in shells that aren't named, such as most elements' outer s, or in no orbital, as between the atoms. Most metals' empty p shells aren't projected on, so their neighbours' counts and shares take in part of that weight.", "The remaining notes are on the crystal's structure and ground state.", "In a crystal of molecules, the gap in r²SCAN+rVV10 was typically 35 to 45% narrower than by G₀W₀ in our tests."], "structure": {"cell": {"a": 12.282, "c": 6.762}, "sites": [["Cr", "3a", 0, 0, -0.0056], ["H", "9b", 0.0087, 0.317, 0.3331], ["H", "9b", 0.0226, 0.5705, 0.8225], ["H", "9b", 0.0325, 0.5417, 0.075], ["H", "9b", 0.2136, 0.7805, 0.9079], ["C", "9b", 0.043, 0.906, 0.8408], ["C", "9b", 0.0641, 0.1327, 0.251], ["C", "9b", 0.0593, 0.5285, 0.9262], ["C", "9b", 0.1321, 0.0676, 0.2507], ["O", "9b", 0.0033, 0.399, 0.8835], ["O", "9b", 0.0712, 0.8438, 0.7492]], "relaxed_in": "r²SCAN+rVV10", "starting_structure": "a measured one from the Crystallography Open Database"}, "values": {"filled_shells": {"Cr 3d": {"electrons_per_atom": 5.2, "centre_eV": -1.22, "lower_mark_eV": -5.6, "upper_mark_eV": 0.0}, "H 1s": {"electrons_per_atom": 0.6, "centre_eV": -6.14, "lower_mark_eV": -9.5, "upper_mark_eV": -2.6}, "C 2p": {"electrons_per_atom": 2.5, "centre_eV": -5.64, "lower_mark_eV": -9.0, "upper_mark_eV": -2.2}, "O 2p": {"electrons_per_atom": 4.6, "centre_eV": -5.26, "lower_mark_eV": -8.8, "upper_mark_eV": -1.7}}, "shares_within_0.3_eV_of_the_valence_band_top_percent": {"Cr 3d": 58, "C 2p": 20, "O 2p": 19, "H 1s": 1, "the rest": 2}, "shares_within_0.3_eV_of_the_conduction_band_bottom_percent": {"C 2p": 81, "O 2p": 6, "H 1s": 5, "Cr 3d": 2, "the rest": 6}, "shares_of_the_highest_filled_state_percent": {"Cr 3d": 57, "C 2p": 22, "O 2p": 19, "H 1s": 1, "the rest": 1}, "shares_of_the_lowest_empty_state_percent": {"C 2p": 82, "H 1s": 6, "O 2p": 5, "Cr 3d": 2, "the rest": 5}}, "ground_state": {"method": "r²SCAN+rVV10", "program": "our DFT code", "energy_above_hull_meV_per_atom": 294, "magnetic_order": "none"}, "notes_on_the_results": {"notes": ["The remaining notes are on the crystal's structure and ground state.", "Its volume ends 8% smaller than in the measured structure from which it began. The calculation leaves out thermal and zero-point expansion."]}, "run_times": {"this_property": ["Our DFT code, r²SCAN+rVV10 single point with density of states (31 atoms, 5×5×5 k-mesh, 10×10×10 k-mesh for the density of states): 69 s on 16 vCPUs (Intel Xeon)."]}}